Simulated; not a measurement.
{"formula": "C4H7LiO6", "space_group": "P2_1/c", "property": "orbital make-up of the electronic states", "method": {"name": "r²SCAN+rVV10, with Löwdin's projections of the states", "program": "our DFT code", "known_error": "In our tests on 61 crystals, our DFT code and VASP agreed within 0.05 eV on a centre and 1 point on a share nine times in ten, but another choice of orbitals often changes a share by 10 to 60% of itself, and typically moves a centre by 0.1 eV, or by 0.3 for an early metal's d and 0.7 for a metal's p."}, "notes": ["Our DFT code projects the states on free atoms' orbitals, made orthogonal by Löwdin's method, and our own script averages over energy, so counts and shares are approximate.", "A shell's centre is the mean energy of the middle 80% of its filled states, over all its element's atoms, and its marks are the means around their 10% and 90% points. Its count includes its share of the bonds, so a formally empty shell has one too.", "What a shell has below the lowest energy that is counted, as in the 2s bands of N, O and F, is left out, so its count can be short.", "Energies are from the valence-band top, and states are counted down to −12 eV. A shell may have gaps between its marks, so its centre is a mean and needn't be a level. Weight in a distant band can pull a mark far out, and the centre too.", "The shares of the highest filled and the lowest empty state are means over any states that are degenerate with them. Those within 0.3 eV can differ, since a flatter band nearby can outweigh that state.", "The rest of the states lies in shells that aren't named, such as most elements' outer s, or in no orbital, as between the atoms. Most metals' empty p shells aren't projected on, so their neighbours' counts and shares take in part of that weight.", "The remaining notes are on the crystal's structure and ground state.", "The gap in r²SCAN+rVV10 is typically 20 to 30% too narrow, by our tests."], "values": {"filled_shells": {"H 1s": {"electrons_per_atom": 0.5, "centre_eV": -5.69, "lower_mark_eV": -9.0, "upper_mark_eV": -2.7}, "C 2p": {"electrons_per_atom": 2.4, "centre_eV": -4.61, "lower_mark_eV": -9.3, "upper_mark_eV": -0.5}, "O 2p": {"electrons_per_atom": 4.8, "centre_eV": -2.76, "lower_mark_eV": -6.9, "upper_mark_eV": -0.2}}, "shares_within_0.3_eV_of_the_valence_band_top_percent": {"O 2p": 88, "C 2p": 9, "H 1s": 1, "the rest": 2}, "shares_within_0.3_eV_of_the_conduction_band_bottom_percent": {"C 2p": 69, "O 2p": 28, "the rest": 2}, "shares_of_the_highest_filled_state_percent": {"O 2p": 93, "C 2p": 4, "H 1s": 1, "the rest": 2}, "shares_of_the_lowest_empty_state_percent": {"C 2p": 69, "O 2p": 28, "the rest": 2}}, "structure": {"cell": {"a": 5.778, "b": 5.775, "c": 19.391, "beta": 106.16}, "sites": [["Li", "4e", 0.0101, 0.1004, 0.2258], ["H", "4e", 0.0166, 0.2498, 0.5907], ["H", "4e", 0.0252, 0.7443, 0.0322], ["H", "4e", 0.1356, 0.7447, 0.6683], ["H", "4e", 0.1458, 0.2423, 0.8538], ["H", "4e", 0.3966, 0.2461, 0.5045], ["H", "4e", 0.4142, 0.2491, 0.2731], ["H", "4e", 0.4247, 0.2263, 0.195], ["C", "4e", 0.1657, 0.7488, 0.4449], ["C", "4e", 0.1899, 0.7473, 0.0157], ["C", "4e", 0.3509, 0.7417, 0.4051], ["C", "4e", 0.4104, 0.7467, 0.0779], ["O", "4e", 0.0038, 0.2237, 0.8122], ["O", "4e", 0.2856, 0.729, 0.3389], ["O", "4e", 0.3114, 0.2374, 0.2237], ["O", "4e", 0.3809, 0.244, 0.4329], ["O", "4e", 0.382, 0.7514, 0.6392], ["O", "4e", 0.4206, 0.2483, 0.0609]], "relaxed_in": "r²SCAN+rVV10", "starting_structure": "a measured one from the Crystallography Open Database"}, "ground_state": {"method": "r²SCAN+rVV10", "program": "our DFT code", "energy_above_hull_meV_per_atom": 116, "magnetic_order": "none"}, "run_times": {"this_property": ["Our DFT code, r²SCAN+rVV10 single point with density of states (72 atoms, 75 k-points, 300-point k-mesh for the density of states): 73 s on 16 vCPUs (AMD EPYC)."]}}